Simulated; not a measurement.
{"formula": "C8H8BiCl3N4", "space_group": "P-1", "property": "band gap under pressure", "method": {"name": "r²SCAN+rVV10, from cells of slightly less and more volume with the shape and atoms relaxed, at 0 K", "program": "dft", "known_error": "In our tests of r²SCAN on nine mostly stiff crystals without moments, the gap's dE/d ln V was on average 1.0 eV from the measured one and its dE/dP 7 meV per GPa, though a soft crystal's error per GPa can be many times that."}, "notes": ["Its molecules, chains or layers are only weakly bound to one another, so the modulus, and any slope per GPa, is rough.", "The slopes leave out spin–orbit coupling, which can change them."], "caution": "The crystal's structure or ground state is in some doubt; see the notes after the results.", "structure": {"cell": {"a": 7.705, "b": 9.667, "c": 9.765, "alpha": 107.05, "beta": 111.55, "gamma": 98.9}, "sites": [["Bi", "2i", 0.1938, 0.1811, 0.2328], ["C", "2i", 0.0732, 0.894, 0.541], ["C", "2i", 0.1375, 0.9649, 0.4563], ["C", "2i", 0.2895, 0.4898, 0.1456], ["C", "2i", 0.3234, 0.4332, 0.747], ["C", "2i", 0.3906, 0.6109, 0.1293], ["C", "2i", 0.4018, 0.093, 0.9529], ["C", "2i", 0.4223, 0.5558, 0.7305], ["C", "2i", 0.4955, 0.0202, 0.8695], ["N", "2i", 0.0641, 0.0706, 0.4152], ["N", "2i", 0.3839, 0.4058, 0.2143], ["N", "2i", 0.4073, 0.0728, 0.0836], ["N", "2i", 0.416, 0.3503, 0.8178], ["H", "2i", 0.1315, 0.8069, 0.5727], ["H", "2i", 0.1327, 0.4595, 0.1044], ["H", "2i", 0.166, 0.4039, 0.7024], ["H", "2i", 0.2498, 0.9359, 0.4221], ["H", "2i", 0.3116, 0.6776, 0.0721], ["H", "2i", 0.3236, 0.1685, 0.9136], ["H", "2i", 0.3454, 0.622, 0.6718], ["H", "2i", 0.4922, 0.0371, 0.7637], ["Cl", "2i", 0.0413, 0.8444, 0.0797], ["Cl", "2i", 0.0352, 0.3824, 0.3334], ["Cl", "2i", 0.4833, 0.767, 0.5205]], "relaxed_in": "r²SCAN+rVV10", "starting_structure": "a measured one from the Crystallography Open Database"}, "values": {"gap_slope_with_pressure_meV_per_GPa": -124, "gap_slope_with_log_volume_eV": 1.75, "least_direct_gap_slope_with_log_volume_eV": 1.69, "hydrostatic_bulk_modulus_GPa": 14.2}, "ground_state": {"method": "r²SCAN+rVV10", "program": "dft", "energy_above_hull_meV_per_atom": 244, "band_gap_eV": 2.72, "band_gap_with_spin_orbit_eV": 2.7, "magnetic_order": "none"}, "notes_on_the_results": {"notes": ["With 2% less and more volume (steps of 0.02 in ln V), and the shape and atoms relaxed, the pressure changes by +0.30 and −0.27 GPa, which is a bulk modulus of 14.2 GPa. Each 1% of volume changes a by 0.28%, b by 0.13% and c by 0.34%, and the angles too.", "The r²SCAN+rVV10 gap changes by −36 meV when squeezed and by +34 meV when stretched, so dE/d ln V is 1.75 eV and dE/dP is −123.6 meV per GPa.", "The least direct gap changes by −36 meV when squeezed and by +32 meV when stretched, so its dE/d ln V is 1.69 eV and its dE/dP is −119.1 meV per GPa.", "The remaining notes are on the crystal's structure and ground state.", "Spin–orbit coupling narrows the gap in r²SCAN+rVV10 little, if at all. In our tests on such compounds of Pb, Bi or Po, that gap was typically 20 to 30% narrower than HSE06's, which may itself be too wide."]}, "run_times": {"this_property": ["r²SCAN+rVV10 relaxation in a fixed cell, 11 runs (48 atoms, 80 k-points): from 33 s (1 step) to 1.8 min (7 steps) on 16 vCPUs (AMD EPYC), summing to 15 min.", "r²SCAN+rVV10 single point with band energies, 3 runs (48 atoms, 18 k-points, bands at 65 k-points): 19 to 30 s each on 16 vCPUs (AMD EPYC), summing to 69 s.", "Together these used 4.2 vCPU-hours."]}}